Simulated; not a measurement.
{"formula": "PtSe", "space_group": "P4_2/m", "property": "dielectric response", "method": {"name": "r²SCAN perturbation theory, at 0 K", "program": "dft"}, "notes": ["In our tests on crystals that have gaps under 1.5 eV and no Pb or Bi, the electronic permittivity was up to 40% off.", "The indices and the reflectance, at normal incidence, hold well below the gap and above the vibrations, and the polarisability is by Clausius and Mossotti's relation. A single permittivity is a mean over directions, and the single index and the reflectance follow from the mean electronic permittivity. The principal indices are listed lowest first, and the birefringence is their spread.", "Tensors have x along a and y in the plane of a and b, and a Born tensor is that of the atom at its site's listed position, with a row for each direction of the field. An element's sites are numbered in the structure's order.", "The listed frequencies are harmonic, at Γ and transverse, with each degenerate set given once. Stability away from Γ wasn't calculated.", "The values leave out spin–orbit coupling."], "caution": "Some of these results are doubtful; see the notes after them.", "structure": {"cell": {"a": 6.761, "c": 6.948}, "sites": [["Pt", "2c", 0, 0.5, 0], ["Pt", "2e", 0, 0, 0.25], ["Pt", "4j", 0.4707, 0.2573, 0], ["Se", "8k", 0.194, 0.3072, 0.2274]], "relaxed_in": "r²SCAN", "starting_structure": "a calculated one from the Open Quantum Materials Database"}, "values": {"static_permittivity": 20.1, "electronic_permittivity": 18.3, "ionic_permittivity": 1.83, "refractive_index": 4.28, "principal_refractive_indices": [4.241, 4.241, 4.344], "birefringence": 0.103, "reflectance_below_the_gap": 0.386, "electronic_polarisability_Å3_per_formula_unit": 8.08, "static_permittivity_tensor": [[19.9, 0, 0], [0, 19.9, 0], [0, 0, 20.6]], "electronic_permittivity_tensor": [[18.0, 0, 0], [0, 18.0, 0], [0, 0, 18.9]], "born_charges_e": [{"site": "Pt1", "mean": -0.92, "tensor": [[-0.83, -1.67, 0], [-1.46, -0.95, 0], [0, 0, -0.99]]}, {"site": "Pt2", "mean": -1.26, "tensor": [[-0.41, 0.09, 0], [-0.09, -0.41, 0], [0, 0, -2.95]]}, {"site": "Pt3", "mean": -1.15, "tensor": [[-0.66, -0.39, 0], [-0.41, -2.35, 0], [0, 0, -0.44]]}, {"site": "Se", "mean": 1.12, "tensor": [[1.23, -0.15, -0.1], [-0.14, 0.92, -0.25], [-0.1, -0.5, 1.2]]}], "infrared_active_frequencies_cm-1": [90, 96, 97, 121, 132, 150, 216, 235, 244, 253, 258, 258], "permittivity_that_each_adds": [0.16, 0.82, 0.39, 0.04, 0.01, 0.04, 0.03, 0.01, 0.06, 0.01, 0.13, 0.13], "other_optical_frequencies_cm-1": [57, 85, 87, 89, 93, 99, 109, 110, 151, 208, 210, 222, 223, 225, 229, 237, 249, 252, 252, 258, 269], "highest_polar_longitudinal_frequency_cm-1": 261}, "ground_state": {"method": "r²SCAN", "program": "dft", "energy_above_hull_meV_per_atom": 17, "magnetic_order": "none"}, "notes_on_the_results": {"notes": ["The k-mesh may be coarse for the vibrations. It wasn't refined further, since a small error in their forces would change the static permittivity by under 4%.", "The least direct gap is only 0.42 eV in r²SCAN, whose gaps are usually too narrow, so the electronic permittivity and the figures that grow with it may be too large. In our tests r²SCAN's ε∞ was 7% above measurement in GaAs, but 29% in Cu₂O, whose band edge has d states.", "Of the 1.83 that the ions add to the mean permittivity, 0.82 comes from the vibration at 96 cm⁻¹ (kinetic energy 87% Pt and 13% Se), 0.39 from that at 97 cm⁻¹ (98% Pt) and 0.16 from that at 90 cm⁻¹ (98% Pt). The polar vibrations' mean frequency, weighted by what each adds and taken over inverse squares, is 106 cm⁻¹.", "The lowest optical vibration's kinetic energy is 99% Pt, and the highest one's 99% Se.", "The structure's symmetry forbids piezoelectricity.", "The remaining notes are on the crystal's structure and ground state.", "The ground state's band edges weren't searched for again with spin–orbit coupling, so its gap with that may be too wide.", "In r²SCAN, a gap as narrow as this crystal's is often half the real one, or less."], "on_the_method": {"known_error": "In our tests against measurements, in r²SCAN, electronic permittivities over 5, in transition metals' compounds, were typically 16% too high (12 crystals), and static ones from 20 to 40 were 16% off (20, mostly measured at room temperature)."}}, "run_times": {"this_property": ["r²SCAN DFPT Γ-point phonons, permittivity and Born charges with their ground state (16 atoms, 128 k-points, 432-point k-mesh for the density and further k-points of its own for the field's response): 7.8 min on 16 vCPUs (Intel Xeon)."]}}